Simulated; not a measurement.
{"formula": "Cs2CaMgBi2", "space_group": "P-4m2", "property": "electric field gradients and quadrupole couplings", "method": {"name": "r²SCAN+rVV10", "program": "dft", "known_error": "In our tests on 74 crystals, 83 quadrupole couplings of various elements lay typically 10% from the measured ones, and within 25% four times in five, though small ones can be far off."}, "notes": ["The gradients are for atoms at rest. Vzz is the tensor's principal value of largest size. A coupling is the size of eQVzz/h, for the isotope's tabulated quadrupole moment Q (Stone, IAEA, INDC(NDS)-0833, 2021, and for Bi arXiv:2503.19488). The gradients are calculated with harder PAW data than usual, which can change the gradients at elements other than Bi by about a tenth.", "Spin–orbit coupling is left out, which can move the gradients at and beside Bi. In our tests it moved some heavy elements' by next to nothing, and Bi's in Bi₂Se₃ by over half.", "The remaining notes are on the crystal's structure and ground state.", "Without spin–orbit coupling, the gap in r²SCAN+rVV10 of a compound of Pb, Bi or Po can be far wider than the real one, as it is in PbTe and Bi₂Te₃.", "With spin–orbit coupling a gap in r²SCAN+rVV10 is usually too narrow, so it needn't be nearer the real one than the gap without."], "structure": {"cell": {"a": 5.222, "c": 8.988}, "sites": [["Cs", "2g", 0, 0.5, 0.3603], ["Ca", "1a", 0, 0, 0], ["Mg", "1b", 0.5, 0.5, 0], ["Bi", "2g", 0, 0.5, 0.8089]], "relaxed_in": "r²SCAN+rVV10", "starting_structure": "a calculated one from the Open Quantum Materials Database"}, "values": {"sites": {"Cs": {"Vzz_1e21_V_per_m2": -1.44, "asymmetry": 0.13, "isotope": "133Cs", "quadrupole_coupling_size_MHz": 0.119, "highest_NQR_line_MHz": 0.026}, "Ca": {"Vzz_1e21_V_per_m2": 0.83, "asymmetry": 0.0, "isotope": "43Ca", "quadrupole_coupling_size_MHz": 0.815, "highest_NQR_line_MHz": 0.175}, "Mg": {"Vzz_1e21_V_per_m2": 0.76, "asymmetry": 0.0, "isotope": "25Mg", "quadrupole_coupling_size_MHz": 3.64, "highest_NQR_line_MHz": 1.09}, "Bi": {"Vzz_1e21_V_per_m2": -40.5, "asymmetry": 0.61, "Vzz_axis": "at right angles to c", "isotope": "209Bi", "quadrupole_coupling_size_MHz": 413, "highest_NQR_line_MHz": 66.7}}}, "ground_state": {"method": "r²SCAN+rVV10", "program": "dft", "energy_above_hull_meV_per_atom": 1, "magnetic_order": "none"}, "notes_on_the_results": {"notes": ["By Löwdin's projections, Bi's p orbital along the axis of Vzz holds 1.46 electrons, and the two across it 1.40 each on average. These counts move charge from anions to cations, so they compare only between sites with like neighbours, and to about 0.03 electron. In our tests an imbalance of under 0.2 electron followed the gradient poorly."]}, "run_times": {"this_property": ["r²SCAN+rVV10 single point with electric field gradients (6 atoms, 150 k-points, 800 eV cutoff): 49 s on 4 vCPUs (Intel Xeon).", "r²SCAN+rVV10 single point (6 atoms, 150 k-points): 21 s on 4 vCPUs (Intel Xeon).", "Together these used 4.7 vCPU-minutes."]}}